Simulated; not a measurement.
{"formula": "RbKSnS3", "space_group": "P-1", "property": "orbital make-up of the electronic states", "method": {"name": "r²SCAN+rVV10, with Löwdin's projections of the states", "program": "our DFT code", "known_error": "In our tests on 61 crystals, our DFT code and VASP agreed within 0.05 eV on a centre and 1 point on a share nine times in ten, but another choice of orbitals often changes a share by 10 to 60% of itself, and typically moves a centre by 0.1 eV, or by 0.3 for an early metal's d and 0.7 for a metal's p."}, "notes": ["Our DFT code projects the states on free atoms' orbitals, made orthogonal by Löwdin's method, and our own script averages over energy, so counts and shares are approximate.", "A shell's centre is the mean energy of the middle 80% of its filled states, over all its element's atoms, and its marks are the means around their 10% and 90% points. Its count includes its share of the bonds, so a formally empty shell has one too.", "Energies are from the valence-band top, and states are counted down to −17 eV. A shell may have gaps between its marks, so its centre is a mean and needn't be a level. Weight in a distant band can pull a mark far out, and the centre too.", "The shares of the highest filled and the lowest empty state are means over any states that are degenerate with them. Those within 0.3 eV can differ, since a flatter band nearby can outweigh that state.", "The rest of the states lies in shells that aren't named, such as most elements' outer s, or in no orbital, as between the atoms. At the lowest empty state it is so large that the named shells are a poor description. Most metals' empty p shells aren't projected on, so their neighbours' counts and shares take in part of that weight.", "These states are calculated without spin–orbit coupling, which would split Rb 4p and Sn 5p.", "The remaining notes are on the crystal's structure and ground state.", "The gap in r²SCAN+rVV10 is typically 20 to 30% too narrow, by our tests."], "structure": {"cell": {"a": 6.809, "b": 7.551, "c": 8.278, "alpha": 75.75, "beta": 72.46, "gamma": 66.35}, "sites": [["Rb", "2i", 0.1491, 0.4615, 0.1909], ["K", "2i", 0.416, 0.7942, 0.3706], ["Sn", "2i", 0.1452, 0.9335, 0.8041], ["S", "2i", 0.1375, 0.175, 0.5645], ["S", "2i", 0.2297, 0.0404, 0.0286], ["S", "2i", 0.3449, 0.6056, 0.7701]], "relaxed_in": "r²SCAN+rVV10", "starting_structure": "a calculated one from the Open Quantum Materials Database"}, "values": {"filled_shells": {"Rb 4p": {"electrons_per_atom": 6.0, "centre_eV": -9.72, "lower_mark_eV": -9.9, "upper_mark_eV": -9.6}, "K 3p": {"electrons_per_atom": 6.0, "centre_eV": -12.55, "lower_mark_eV": -12.7, "upper_mark_eV": -12.3}, "Sn 5s": {"electrons_per_atom": 1.1, "centre_eV": -7.73, "lower_mark_eV": -13.1, "upper_mark_eV": -5.3}, "Sn 5p": {"electrons_per_atom": 2.0, "centre_eV": null, "lower_mark_eV": null, "upper_mark_eV": -1.8}, "S 3p": {"electrons_per_atom": 4.9, "centre_eV": -1.2, "lower_mark_eV": -3.8, "upper_mark_eV": -0.2}}, "shares_within_0.3_eV_of_the_valence_band_top_percent": {"S 3p": 97, "the rest": 3}, "shares_within_0.3_eV_of_the_conduction_band_bottom_percent": {"S 3p": 38, "Sn 5s": 24, "Sn 5p": 1, "the rest": 37}, "shares_of_the_highest_filled_state_percent": {"S 3p": 98, "Sn 5p": 1, "the rest": 2}, "shares_of_the_lowest_empty_state_percent": {"S 3p": 30, "Sn 5s": 19, "the rest": 51}}, "ground_state": {"method": "r²SCAN+rVV10", "program": "our DFT code", "energy_above_hull_meV_per_atom": 0, "magnetic_order": "none"}, "notes_on_the_results": {"notes": ["Part of Sn 5p lies far down, among the s bands, which pull its lower mark down to −11.7 eV, and can pull its centre too, which comes out at −5.04 eV, so neither is given as a value.", "The highest energy at which Rb 4p holds most of the states is −9.50 eV, and the next band begins 3.35 eV above that. The highest energy at which K 3p holds most of the states is −12.40 eV, and the next band begins 0.50 eV above that."]}, "run_times": {"this_property": ["Our DFT code, r²SCAN+rVV10 single point with density of states (12 atoms, 4×4×4 k-mesh, 504-point k-mesh for the density of states): 55 s on 16 vCPUs (Intel Xeon)."]}}